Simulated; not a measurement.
{"formula": "Bi2GeO5", "space_group": "Cmc2_1", "property": "point defect", "of": {"defect": "Sn on Bi's site"}, "method": {"name": "r²SCAN supercell at one k-point, searched from several starting structures in PBEsol, relaxed in VASP, given its energies by single points in our DFT code, corrected for its size, and set against HSE06's band edges, with VASP's changes of energy in a larger supercell of 144 atoms", "program": "VASP 6.6.1 for the supercells' structures, with our DFT code for their energies, our DFT code for the band edges and the permittivity, and pydefect 0.10.1 for the correction", "known_error": "Twenty donors' levels were 0.15 eV from measured ones on average, but the seven deeper than 0.1 eV were 0.4 off and the worst 1.4; formation energies were 0.5 eV off for Schottky and Frenkel pairs, nearly all in halides, and a like calculation of neutral oxygen vacancies was 0.8 eV off; those tests had no larger supercell. All those tests but the oxygen vacancies' had VASP's energies for the supercells, and not our DFT code's. The cells weren't relaxed again in our DFT code, which would usually change the energies only slightly. A capture's relaxation and emission peak are more sensitive to that."}, "notes": ["Charges from +1 to −1 were calculated, in a supercell of 64 atoms whose images lie 9.9 Å apart. There, at one mean-value k-point, away from Γ, VASP relaxed 17 defect structures with PBEsol, and then, with r²SCAN, the best at each charge that the defect held. A relaxation stops, often at its first step in the second functional, once it is predicted to gain under 4 meV more in the first or 8 meV in the second, and that gain is counted. One that runs out of steps may have up to 50 meV left. The size correction (after Kumagai and Oba) uses a static permittivity of 21 to 41 by axis.", "Only the nearest neighbours are listed, so longer bonds may be left out. In such a compound of Bi, HSE06's gap may be too wide as well as too narrow, and the levels' depths err with it. The edges' error also passes into the formation energies of charged states, and of those with a shallow or localised carrier.", "The remaining notes are on the crystal's structure and ground state.", "With spin–orbit coupling a gap in r²SCAN is usually too narrow, so it needn't be nearer the real one than the gap without."], "caution": "Some of these results are doubtful; see the notes after them.", "structure": {"cell": {"a": 15.722, "b": 5.519, "c": 5.401}, "sites": [["Bi", "8b", 0.1684, 0.2193, 0], ["Ge", "4a", 0, 0.3138, 0.4578], ["O", "4a", 0, 0.4163, 0.7719], ["O", "8b", 0.0959, 0.1682, 0.4065], ["O", "8b", 0.2481, 0.0146, 0.7236]], "relaxed_in": "r²SCAN", "starting_structure": "a calculated one from the Materials Project"}, "values": {"host_band_gap_eV": 3.76, "stable_charges": [1, -1], "transition_levels": [{"charges": "+1/-1", "above_valence_band_eV": 2.3, "below_conduction_band_eV": 1.46}], "formation_energy_with_fermi_level_at_valence_band_top_eV": {"+1": -0.48, "0": 1.94, "-1": 4.12}, "formation_energy_with_fermi_level_in_mid_gap_eV": 1.4, "growth_for_these_energies": {"favours_the_defect": "most", "chemical_potentials_from_elements_at_0_K_eV": {"Sn": -1.36, "Bi": 0.0}, "in_equilibrium_with": ["the phases into which the crystal would decompose, in its place", "elemental Bi", "solid Bi₄Ge₃O₁₂ from the Materials Project", "solid Bi₂Sn₂O₇ from OQMD"]}, "capture_of_a_carrier": {"charge_before": -1, "captures": "hole", "zero_phonon_line_eV": 2.19, "relaxation_energy_eV": null, "mean_phonon_energy_meV": null, "huang_rhys_factor": null, "classical_barrier_to_nonradiative_capture_eV": null, "emission_peak_if_radiative_eV": null, "emission_width_at_300_K_eV": null}}, "ground_state": {"method": "r²SCAN", "program": "our DFT code", "energy_above_hull_meV_per_atom": 9, "magnetic_order": "none"}, "notes_on_the_results": {"notes": ["Aligned by the mean electrostatic potential, HSE06's valence-band top lies 0.54 eV below r²SCAN's, and its conduction-band bottom 0.26 eV above r²SCAN's, whose gap is 2.97 eV with the supercell's settings. These values leave out spin–orbit coupling, which narrows the ground state's gap by 0.27 eV. Unless it is said below, a deep level stays put while those edges move, so its depth changes by that edge's shift.", "The formation energies and levels are from single points in our DFT code with r²SCAN, at the same k-point, on the structures that VASP relaxed: the perfect cell's and the defect's at charges of +1, 0 and −1. The elements' energies are our DFT code's too, as the chemical potentials are. The structures, the spins, the orbitals that decide which states count, the changes in the larger supercell and the relaxation that follows a capture are VASP's. So are r²SCAN's own gap and band edges above, and the energy by which the perfect crystal traps a carrier, which therefore compares only roughly with the energies here.", "With r²SCAN, VASP also relaxed the states that are stable or nearly so in a larger supercell, of 144 atoms whose images lie 12.6 Å apart, and corrected them likewise. That changed their energies by +0.01 eV at +1, +0.03 eV at 0 and +0.02 eV at −1. The results include those changes, while the structures, the relaxation that follows a capture and any other state's energy are the first cell's. Counting from the valence-band top, the first cell alone gave (+1/−1) at 2.30 eV.", "The level (+1/−1) takes more than one electron at once (negative U), and there the charge 0 lies 0.12 eV higher.", "At a charge of −1, it has 6 O at 2.19 to 2.68 Å, where Bi had 6 O at 2.17 to 2.57 Å. At a charge of +1, it has 6 O at 2.04 to 2.25 Å, where Bi had 6 O at 2.17 to 2.57 Å, and lies 0.3 Å off the site.", "These energies put the crystal 9 meV per atom above its competing phases of other formulas, which is within the functional's error, so it is taken as level with them, which narrows the chemical potentials' range or fixes them.", "At a charge of −1 the defect can capture a hole from the valence-band top, which frees 2.19 eV. The energy that the atoms then give to phonons is too sensitive to the small forces that were left on the initial structure, so it isn't given, and nor is what follows from it. Any error in HSE06's gap passes into these energies. This capture is at the level (0/−1), 2.19 eV above the valence-band top and 1.57 eV below the conduction-band bottom. That isn't among the levels above, since the state at a charge of 0 misses being stable by 0.12 eV where it comes nearest. In that state, with one unpaired electron and 47% of the atoms' spin on one Sn, it has 6 O at 2.08 to 2.51 Å, where Bi had 6 O at 2.17 to 2.57 Å. The hole is taken from its band's edge, though by this method it first traps itself in this crystal, by 0.38 eV, which would lower the zero-phonon line by as much.", "At a charge of +1 at least one starting structure didn't settle, or rearranged the whole cell, and is left out.", "O₂ is taken as no richer than at 1000 K and 1 bar, and all else is at 0 K. With the Fermi level less than 0.48 eV above the valence-band top its energy is below zero, so it would form until it had pushed the Fermi level back.", "The remaining notes are on the crystal's structure and ground state.", "Learned potentials relaxed some other structures of this formula and put them higher, and DFT didn't calculate them, so one may still be lower.", "Without spin–orbit coupling, a wide gap in r²SCAN of an oxide of Bi is typically within about 10% of the measured edge of absorption."]}, "run_times": {"this_property": ["Our DFT code, r²SCAN single point, 5 runs: from 23 s (16 atoms, 36 k-points) to 93 s (64 atoms, 1 k-point, spin-polarised) on 4 vCPUs (Intel Xeon), summing to 3.9 min.", "Our DFT code, HSE06 single point with band energies (16 atoms, 24 k-points, bands at 2 k-points): 41 s on 16 vCPUs (AMD EPYC).", "Our DFT code, r²SCAN single point with band energies (16 atoms, 100 k-points, bands at 4 k-points): 21 s on 4 vCPUs (AMD EPYC).", "Our DFT code, r²SCAN DFPT Γ-point phonons, permittivity and Born charges with their ground state (16 atoms, 36 k-points, further k-points of its own for the field's response): 37 s on 16 vCPUs (AMD EPYC).", "Our DFT code, r²SCAN DFPT Γ-point phonons with their ground state (16 atoms, 200 k-points): 93 s on 16 vCPUs (AMD EPYC).", "pydefect, finite-size charge corrections, 18 runs: 2 to 3 s each on 4 vCPUs (AMD EPYC), summing to 43 s.", "Its runs, timed or not, include those on the perfect crystal, and any on an element, but not those behind its hull of competing phases."]}}